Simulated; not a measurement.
{"formula": "InAl2N3", "space_group": "Cmc2_1", "property": "relaxed structure and formation energy", "method": {"name": "r²SCAN", "program": "dft", "known_error": "On compounds other than oxides and halides in our tests, it missed measured formation enthalpies by 0.06 eV per atom and volumes by 1.6% on average. Its competing phases and elements may have used one too. Put on one zero, their energies agreed within 0.13 meV per atom in nine of ten, but about one magnetic run in fifty ended in another state."}, "notes": ["A learned potential took the relaxation's first steps, and DFT finished it. No distortion of lower symmetry was looked for, except any that an order of spins or orbitals brings, so the crystal may be unstable against one.", "The hull is built from a list of measured and predicted phases of these elements, in the same method. Most of those were relaxed by a learned potential and then loosely by DFT, which in a few left the potential's cell as it was.", "A label such as N1 counts that element's sites, in the structure's order.", "The formation energy is relative to tetragonal In, fcc Al and N₂ molecules.", "Our list of phases has no other structure of this formula, so none was compared.", "The relaxed crystal is itself among the listed phases, one from the Materials Project.", "The gap in r²SCAN is typically 20 to 30% too narrow, by our tests."], "structure": {"cell": {"a": 9.76, "b": 5.612, "c": 5.199}, "sites": [["In", "4a", 0, 0.178, 0], ["Al", "8b", 0.1717, 0.3368, 0.4945], ["N", "4a", 0, 0.2014, 0.5799], ["N", "8b", 0.185, 0.3514, 0.13]], "relaxed_in": "r²SCAN", "before_relaxation": {"source": "a calculated one from the Materials Project", "space_group": "Cmc2_1", "cell": {"a": 9.76, "b": 5.611, "c": 5.199}, "sites": [["In", "4a", 0, 0.1781, 0], ["Al", "8b", 0.1717, 0.3368, 0.4948], ["N", "4a", 0, 0.2019, 0.5796], ["N", "8b", 0.1853, 0.3517, 0.1306]]}}, "values": {"formation_energy_eV_per_atom": -1.113, "energy_above_hull_meV_per_atom": 8, "cohesive_energy_eV_per_atom": 5.1, "band_gap_eV": 2.75, "gap_is_direct": true, "least_direct_gap_eV": 2.75, "density_g_per_cm3": 4.92, "volume_Å3_per_atom": 11.87, "magnetic_order": "none", "dimensions_of_bonding": 3, "is_polar": true, "nearest_neighbours_Å": {"Al–N": 1.89, "In–N": 2.16}, "neighbours": {"In": "5 N (4 at 2.16 to 2.19 and 1 at 3.02 Å) [InN₄ tetrahedron, angles 104 to 113°; 1 more N at 3.51 Å]", "Al": "4 N (3 at 1.89 and 1 at 1.90 Å) [AlN₄ tetrahedron]", "N1": "2 Al at 1.89 Å (125° apart) and 3 In (1 at 2.17, 1 at 2.19 and 1 at 3.02 Å)", "N2": "3 Al (2 at 1.89 and 1 at 1.90 Å) and 1 In at 2.16 Å"}, "shortest_distances_of_other_pairs_Å": {"Al–Al": 3.17, "In–Al": 3.2, "In–In": 3.28}, "lowest_mixture_of_other_formulas": [{"formula": "AlN", "space_group": "P6_3mc", "share_of_atoms": 0.667, "formation_energy_eV_per_atom": -1.631, "structure_is_from": "the Materials Project"}, {"formula": "InN", "space_group": "P6_3mc", "share_of_atoms": 0.333, "formation_energy_eV_per_atom": -0.1, "structure_is_from": "the Materials Project"}], "energy_above_that_mixture_meV_per_atom": 8}, "notes_on_the_results": {"notes": ["Through its 5 N, In shares edges with 2 In and 2 Al, and corners with 2 In (In–N–In 174°) and 8 Al. Through its 4 N, Al shares an edge with 1 In, and corners with 4 In and 7 Al (Al–N–Al 113 to 125°).", "No moments survive from a start with parallel spins.", "The band gap is direct, at Γ."]}, "run_times": {"relaxation_and_ground_state": ["The learned potential PET-MAD, first guess at the structure, which DFT may not use (12 atoms): 12 s on 4 vCPUs (AMD EPYC).", "r²SCAN single point, 2 runs (12 atoms): 6 s (72 k-points, spin-polarised) and 8 s (256 k-points) on 4 vCPUs (AMD EPYC).", "r²SCAN relaxation (12 atoms, 72 k-points, 5 steps): 7 s on 4 vCPUs (AMD EPYC).", "r²SCAN single point with band energies, 2 runs (12 atoms, 72 k-points): 8 s (bands at 84 k-points) and 9 s (bands at 4 k-points) on 4 vCPUs (AMD EPYC).", "Together these used 3.3 vCPU-minutes."]}}